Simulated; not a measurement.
{"material": "amorphous Al₅₁Hf₂₆Y₂₃ oxide", "nominal_atomic_percent": {"Al": 19.39, "Hf": 9.89, "O": 61.98, "Y": 8.75}, "how_its_cells_were_made": "The learned potential PET-MAD-S 1.6 cooled 6 melts of about 100 atoms (starting temperature 4100 to 4400 K) at 91 to 97 K/ps, with its pressure corrected to DFT's, to 45% of their starting temperature, and then to 300 K in a few ps. VASP, in r²SCAN+rVV10 without spin, then relaxed each glass's atoms and volume at 0 K. Springs kept the hot anions from pairing. So fast a quench leaves more disorder than a real glass has, and the composition may really crystallise or unmix.", "cell": "Number 3 of 6. One cell's values scatter about the glass's.", "atoms_in_the_cell": {"Al": 19, "Hf": 10, "O": 62, "Y": 9}, "structure": {"method": "A learned potential's quench, last relaxed in r²SCAN+rVV10 by our DFT code.", "cubic_cell_side_angstrom": 10.702, "positions_angstrom": {"Al": [[1.05, 2.96, 5.63], [1.3, 3.85, 8.73], [9.79, 6.08, 9.68], [7.36, 1.49, 4.34], [6.87, 5.14, 8.11], [2.29, 6.71, 9.76], [6.47, 2.23, 7.9], [4.65, 1.25, 5.52], [7.87, 8.09, 8.12], [9.43, 5.85, 1.74], [6.53, 10.03, 9.57], [7.17, 5.84, 0.27], [7.93, 8.49, 0.76], [1.16, 0.65, 3.51], [4.49, 0.9, 9.87], [3.29, 2.95, 3.52], [2.18, 0.96, 7.57], [2.94, 9.35, 9.81], [7.33, 10.25, 6.42]], "Hf": [[8.93, 0.66, 1.2], [2.33, 8.41, 4.82], [10.24, 10.44, 6.0], [8.74, 4.76, 5.18], [8.81, 8.02, 4.08], [9.24, 3.03, 9.52], [0.89, 5.74, 4.11], [3.94, 3.97, 0.64], [5.68, 10.58, 2.25], [0.13, 3.4, 1.51]], "O": [[0.55, 0.33, 7.7], [6.11, 1.12, 9.26], [8.02, 9.0, 9.65], [7.59, 0.99, 2.67], [4.11, 8.68, 5.55], [8.84, 6.91, 0.32], [9.01, 2.73, 0.85], [8.39, 0.66, 5.49], [2.05, 3.9, 4.44], [6.1, 1.11, 6.57], [6.55, 6.86, 8.37], [0.58, 7.14, 9.7], [3.21, 0.62, 6.24], [7.93, 4.85, 9.62], [3.72, 2.55, 10.05], [4.91, 8.88, 2.74], [10.22, 7.06, 2.7], [8.17, 2.5, 8.03], [5.64, 3.83, 7.88], [10.41, 5.04, 0.47], [6.42, 7.46, 0.47], [0.55, 1.37, 5.02], [9.28, 0.9, 9.91], [2.14, 3.42, 1.68], [7.31, 8.78, 5.35], [5.62, 4.97, 0.56], [2.3, 5.29, 8.39], [7.95, 5.01, 6.82], [7.59, 3.23, 4.42], [2.06, 7.11, 3.2], [0.18, 1.24, 2.07], [6.51, 9.43, 7.78], [2.1, 6.4, 5.67], [10.64, 4.26, 5.77], [7.87, 5.13, 1.74], [10.07, 6.6, 5.21], [4.31, 0.56, 0.93], [1.38, 10.03, 10.63], [1.81, 2.79, 7.3], [8.93, 9.56, 7.27], [4.78, 9.58, 9.7], [2.81, 8.01, 8.56], [9.64, 9.47, 0.92], [0.76, 2.76, 10.08], [2.97, 0.4, 9.05], [2.79, 8.08, 0.38], [4.62, 3.2, 2.39], [10.4, 4.6, 8.62], [7.01, 10.29, 0.67], [7.6, 6.16, 4.23], [10.22, 4.53, 3.04], [2.68, 1.37, 3.14], [7.71, 8.49, 2.55], [9.98, 9.61, 4.19], [3.01, 5.64, 0.24], [9.31, 7.1, 8.22], [1.71, 9.69, 3.33], [4.3, 2.94, 5.08], [4.86, 5.99, 3.17], [5.0, 6.26, 6.27], [0.92, 8.81, 6.19], [5.66, 0.74, 4.13]], "Y": [[10.2, 9.75, 9.32], [6.32, 4.45, 2.98], [3.78, 4.64, 6.51], [2.17, 1.25, 0.69], [4.5, 7.14, 1.37], [5.69, 7.49, 4.46], [0.55, 6.75, 7.22], [0.94, 8.48, 1.63], [4.77, 8.05, 7.58]]}}, "density": {"method": "The volume that VASP's r²SCAN+rVV10 gave after the learned potential's quench.", "known_error": "It was 4% from the measured density (root mean square) in 45 oxide glasses and dense films.", "g_per_cm3": 5.54}, "thermal_conductivity": {"method": "Calculated by the harmonic theory of Allen and Feldman, in r²SCAN+rVV10 without spin, by our plane-wave PAW DFT code. That relaxed the cell's atoms again at its volume, to 0.003 eV/Å, and found its force constants by perturbation theory, at 500 eV and Γ. They were interpolated to 4×4×4 wavevectors, with the long-ranged forces of the Born charges. A mode's diffusivity sums its couplings to the others by the heat flux, and we gave that sum's delta function a Gaussian's standard deviation of 1.3 meV, which is four spacings of the lower half of the modes. The modes have Bose–Einstein statistics, and the structure is frozen at every temperature. Anharmonicity, the long free paths of sound waves, any electrons' heat and a film's interfaces are left out.", "known_error": "It usually reads low, and it failed its check on films. For about 55 bulk oxide glasses at room temperature, it gave a median 0.8 of the measured value, and 0.65 to 1.1 for eight in ten. About a quarter of those were measured as diffusivities, which we multiplied by our own heat capacities. For 19 oxide and nitride films the median was 0.8 too, but that range was 0.5 to 1.6, and it predicted the changes between one laboratory's films no better than assuming none. In–Zn and In–Ga–Zn oxides read 0.45 to 0.75, and no oxide of Hf or Zr could be checked. Other temperatures are nearly unchecked, and the cold values can be much lower still, as Si₃N₄'s was at 100 K.", "at_300_k_w_per_m_k": 0.899, "along_x_y_and_z_at_300_k_w_per_m_k": [0.869, 0.948, 0.881], "by_temperature_w_per_m_k": {"100 K": 0.399, "150 K": 0.581, "200 K": 0.721, "250 K": 0.824, "300 K": 0.899, "400 K": 0.995, "500 K": 1.05, "600 K": 1.08}}, "dielectric_response": {"method": "Perturbation theory in r²SCAN+rVV10 by our DFT code, on a shifted 2×2×2 mesh, with the ions' part from the harmonic modes at Γ. One soft mode can dominate that part in a cell.", "known_error": "These weren't themselves checked against measurements. In 356 oxide cells both constants were a median 2% above those of a method in VASP, whose static constant erred by about 25% against measured oxides. That one was 1.6 to 1.8 times too high for five of nine films with much La or Zr, and only 0.4 to 0.6 of the four highest measured constants, those of Nb₂O₅, SrTa₂O₆, LaLuO₃ and a bismuth borate.", "electronic_dielectric_constant": 3.47, "static_dielectric_constant": 14.3, "mean_born_charges_e": {"Al": 2.89, "Hf": 4.43, "O": -2.14, "Y": 3.68}}, "run_times": ["r²SCAN+rVV10 relaxation, perturbation theory with a field and Allen–Feldman sums in our DFT code (100 atoms): 628 s on 16 vCPUs (AMD EPYC)."]}